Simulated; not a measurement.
{"material": "Sb on AlSb(110)", "family": "semiconductors under one contact", "design": {"semiconductor": "AlSb", "face": "(110)", "contact": "Sb"}, "name": "Sb on AlSb(110)", "semiconductor": "AlSb", "semiconductor_face": "(110)", "contact": "Sb", "contact_structure": "arsenic type", "contact_space_group": "R-3m", "spin": "none, so any magnetic order is left out", "terminating_element": null, "segregated_element": null, "method": "Periodic cells of alternating semiconductor and contact, each with two interfaces and its own orientation of the contact, which takes the strain. The learned potential PET-MAD chose each cell's endings and arrangement. Our DFT code then relaxed all but the semiconductor's middle in r²SCAN (PAW, 480 eV). A barrier joins r²SCAN's Fermi level to the bulk's HSE06 band edges through the electrostatic potential in that middle, with spin–orbit coupling in the valence edge. It and the interface energy are means of the cell's two interfaces. The interface energy is against the bulk semiconductor and the strained contact, whose strain energy is the learned potential's, at the chemical potentials given, which are in the middle of any range that is left free, and against the pure element for any added atoms. That with no reservoir has each cell at the potentials that favour it least, of those that the two crystals allow. A relaxation has settled once its forces are under 0.12 eV/Å and the next step promises under 0.03 eV, or once they are under 0.35 eV/Å and two steps have gained under 0.03 eV.", "check_against_measurements": {"summary": "The calculated electron barriers were compared with 84 published values, for cleanly laid metals and a few silicides on 16 semiconductors, and their difference between two semiconductors under one contact was 0.42 eV off (root mean square), or 0.38 eV without two partly finished cases. Diamond, SiC, GaN and ZnO were then set aside, as their barriers had been 0.6 to 1.2 eV off in separate checks of changing the contact, and on the other eleven it was 0.30 eV off, against 0.58 eV for predicting none, with barriers that were 0.16 eV too low on average, and nearly 0.4 eV on ZnS, ZnTe and CdTe. The difference between two contacts on one III–V crystal was worse than predicting none, and so was that between two nitrides or other such compounds on Si or Ge. On Ge, counting a later comparison, six of the seven contacts that were calculated under 0.35 eV measure 0.49 to 0.60. The ordered alloys, InAs, GaSb, AlSb, AlP, BP, BAs, BeTe, CdSe, the polar faces of CdS, compound contacts on any of these but Si and Ge, hole barriers, interface energies and the effect of changing the face are unchecked.", "properties": {"electron barrier": {"bar": "missed, with an error in a change of 0.42 eV, against a bar of 0.40 and 1.50 for predicting no change, once two partly finished cases are counted", "least_change_taken_as_resolved": "0.45 eV"}}, "failed": {"a barrier's change between two contacts on one III–V crystal": "an error in a change of 0.22 eV, against a bar of 0.40 and 0.17 for predicting no change", "a barrier's change between two nitrides or other such compounds on Si or Ge": "an error in a change of 0.36 eV, against a bar of 0.40 and 0.26 for predicting no change"}}, "notes": ["every interface is clean and at 0 K; the search lets the outer 3 to 4 Å of each crystal mix, which for a reactive metal can take up most or all of the contact, as that may be only 11 Å thick", "the search is short and can miss the lowest arrangement, and the barriers have no image lowering or band bending", "the k-mesh is shifted to leave out the zone's centre, so states at a band's very edge aren't sampled; a negative barrier means that the Fermi level lies in the band, and its size is rough", "VASP supplied the band edges' small steps from the k-mesh to the true extrema, and the spin–orbit shift"], "electron_barrier_eV": 0.91, "hole_barrier_eV": 0.66, "hse06_band_gap_eV": 1.57, "interface_energy_J_per_m2": 0.49, "interface_energy_with_no_reservoir_J_per_m2": 0.49, "values_are": "means over the cells", "cells_without_a_result": 0, "barrier_standard_error_eV": 0.1, "barrier_standard_error_is": "from the 0.14 eV by which such a contact's cells usually scatter", "chemical_potentials_against_the_elements_eV": {"Al": -0.54, "Sb": 0.0}, "cells": [{"contact_face": "(01-12)", "contact_strains_percent": [5.0, -3.5], "area_angstrom2": 81.0, "formula": "Al42Sb82", "electron_barrier_eV": 0.81, "hole_barrier_eV": 0.76, "interface_energy_J_per_m2": 0.46, "k_mesh": [4, 2, 1], "largest_force_eV_per_angstrom": 0.11, "relaxation_settled": true, "thickest_mixed_layer_angstrom": 0.0, "contact_atoms": 40, "contact_atoms_over_3.6_angstrom_from_the_semiconductors": 27, "structure_from_the_learned_potential": {"lattice_angstrom": [[0.0, 6.18, 0.0], [-13.11, 0.0, 0.0], [4.328, 3.473, 46.683]], "species": ["Sb", "Sb", "Sb", "Sb", "Sb", "Sb", "Sb", "Sb", "Al", "Sb", "Sb", "Sb", "Al", "Al", "Sb", "Sb", "Al", "Al", "Al", "Sb", "Al", "Al", "Sb", "Sb", "Sb", "Al", "Sb", "Sb", "Al", "Al", "Al", "Sb", "Al", "Al", "Al", "Sb", "Sb", "Sb", "Al", "Al", "Al", "Sb", "Sb", "Sb", "Al", "Al", "Al", "Sb", "Sb", "Sb", "Al", "Al", "Al", "Sb", "Sb", "Sb", "Al", "Al", "Al", "Sb", "Sb", "Sb", "Al", "Al", "Al", "Sb", "Sb", "Sb", "Sb", "Al", "Al", "Al", "Sb", "Sb", "Al", "Sb", "Sb", "Sb", "Al", "Al", "Sb", "Al", "Al", "Al", "Sb", "Sb", "Al", "Sb", "Al", "Al", "Sb", "Sb", "Sb", "Sb", "Sb", "Sb", "Sb", "Sb", "Sb", "Sb", "Sb", "Sb", "Sb", "Sb", "Sb", "Sb", "Sb", "Sb", "Sb", "Sb", "Sb", "Sb", "Sb", "Sb", "Sb", "Sb", "Sb", "Sb", "Sb", "Sb", "Sb", "Sb", "Sb", "Sb"], "cartesian_positions_angstrom": [[-9.498, 2.098, -16.711], [-6.168, 4.952, -17.334], [-12.594, 5.285, -16.85], [-9.603, 5.393, -16.735], [-3.229, 4.889, -17.349], [-13.044, 2.0, -17.077], [-6.588, 2.14, -16.67], [-2.772, 2.038, -16.724], [-2.365, 3.069, -14.226], [0.027, 4.42, -14.156], [-4.359, 4.802, -14.205], [-8.752, 4.686, -14.029], [-6.476, 3.21, -14.192], [-10.775, 2.994, -14.172], [-2.176, 1.521, -12.051], [-6.539, 1.607, -12.03], [-0.017, 6.138, -12.06], [-4.383, 0.021, -11.988], [-8.716, 6.274, -11.908], [-10.95, 1.49, -11.999], [-6.533, 3.1, -9.817], [-2.184, 3.076, -9.858], [-4.356, 4.643, -9.817], [-0.01, 4.637, -9.847], [-8.73, 4.623, -9.816], [-10.939, 3.104, -9.84], [-6.551, 1.54, -7.645], [-2.181, 1.552, -7.654], [-0.004, 6.184, -7.65], [-4.362, 6.183, -7.638], [-8.744, 6.184, -7.639], [-10.927, 1.55, -7.659], [-10.925, 3.09, -5.463], [-6.555, 3.09, -5.463], [-2.185, 3.09, -5.463], [-13.11, 4.635, -5.463], [-8.74, 4.635, -5.463], [-4.37, 4.635, -5.463], [-8.74, 0.0, -3.278], [-4.37, 0.0, -3.278], [-13.11, 0.0, -3.278], [-10.925, 1.545, -3.278], [-6.555, 1.545, -3.278], [-2.185, 1.545, -3.278], [-6.555, 3.09, -1.092], [-2.185, 3.09, -1.092], [-10.925, 3.09, -1.092], [-8.74, 4.635, -1.092], [-4.37, 4.635, -1.092], [0.0, 4.635, -1.092], [-4.37, 0.0, 1.092], [-13.11, 0.0, 1.092], [-8.74, 0.0, 1.092], [-6.555, 1.545, 1.092], [-2.185, 1.545, 1.092], [-10.925, 1.545, 1.092], [-2.185, 3.09, 3.278], [-10.925, 3.09, 3.278], [-6.555, 3.09, 3.278], [-4.37, 4.635, 3.278], [0.0, 4.635, 3.278], [-8.74, 4.635, 3.278], [-13.11, 0.0, 5.463], [-8.74, 0.0, 5.463], [-4.37, 0.0, 5.463], [-2.185, 1.545, 5.463], [-10.925, 1.545, 5.463], [-6.555, 1.545, 5.463], [-0.004, 4.639, 7.659], [-6.55, 3.091, 7.637], [-2.191, 3.092, 7.649], [-10.931, 3.094, 7.638], [-8.739, 4.629, 7.646], [-4.369, 4.64, 7.656], [-0.018, 6.193, 9.84], [-10.92, 1.532, 9.816], [-2.201, 1.544, 9.847], [-6.546, 1.549, 9.817], [-8.724, 6.188, 9.816], [-4.374, 6.163, 9.859], [-13.144, 4.579, 12.0], [-10.91, 3.183, 11.906], [-6.579, 3.109, 11.986], [-2.21, 3.045, 12.059], [-8.733, 4.695, 12.031], [-4.371, 4.605, 12.053], [-12.967, -0.094, 14.172], [-2.169, 1.325, 14.152], [-8.673, 0.115, 14.196], [-4.555, -0.026, 14.227], [-6.554, 1.701, 14.199], [-10.944, 1.597, 14.027], [-8.787, 5.252, 16.685], [-4.97, 5.152, 16.732], [-11.698, 5.189, 16.708], [-1.685, 2.202, 16.845], [-8.373, 1.918, 17.321], [-11.808, 2.3, 16.734], [-5.437, 1.862, 17.331], [-2.132, 5.108, 17.079], [-5.47, 5.075, 20.574], [-2.236, 1.833, 20.216], [-12.04, 5.14, 19.728], [-8.788, 1.849, 20.171], [-11.692, 1.87, 20.07], [-8.395, 5.041, 20.443], [-5.121, 1.81, 20.274], [-1.833, 5.038, 19.926], [-8.799, 5.056, 23.294], [-5.481, 2.17, 23.682], [-2.239, 5.046, 23.387], [-12.041, 1.814, 22.998], [-1.861, 1.823, 23.081], [-11.707, 5.026, 23.195], [-8.418, 2.138, 23.597], [-5.148, 5.075, 23.483], [-12.03, 5.007, 26.102], [-8.803, 2.147, 26.463], [-5.497, 5.525, 26.944], [-2.249, 2.138, 26.503], [-5.149, 2.211, 26.607], [-1.851, 5.051, 26.238], [-11.688, 2.094, 26.402], [-8.412, 5.424, 26.752]]}, "structure_relaxed_in_r2scan": {"lattice_angstrom": [[0.0, 6.18, 0.0], [-13.11, 0.0, 0.0], [4.44, 2.988, 46.646]], "species": ["Sb", "Sb", "Sb", "Sb", "Sb", "Sb", "Sb", "Sb", "Al", "Sb", "Sb", "Sb", "Al", "Al", "Sb", "Sb", "Al", "Al", "Al", "Sb", "Al", "Al", "Sb", "Sb", "Sb", "Al", "Sb", "Sb", "Al", "Al", "Al", "Sb", "Al", "Al", "Al", "Sb", "Sb", "Sb", "Al", "Al", "Al", "Sb", "Sb", "Sb", "Al", "Al", "Al", "Sb", "Sb", "Sb", "Al", "Al", "Al", "Sb", "Sb", "Sb", "Al", "Al", "Al", "Sb", "Sb", "Sb", "Al", "Al", "Al", "Sb", "Sb", "Sb", "Sb", "Al", "Al", "Al", "Sb", "Sb", "Al", "Sb", "Sb", "Sb", "Al", "Al", "Sb", "Al", "Al", "Al", "Sb", "Sb", "Al", "Sb", "Al", "Al", "Sb", "Sb", "Sb", "Sb", "Sb", "Sb", "Sb", "Sb", "Sb", "Sb", "Sb", "Sb", "Sb", "Sb", "Sb", "Sb", "Sb", "Sb", "Sb", "Sb", "Sb", "Sb", "Sb", "Sb", "Sb", "Sb", "Sb", "Sb", "Sb", "Sb", "Sb", "Sb", "Sb", "Sb"], "cartesian_positions_angstrom": [[-9.653, 2.242, -16.726], [-6.36, 5.334, -17.173], [-12.779, 5.286, -16.827], [-9.822, 5.37, -16.748], [-3.448, 5.312, -17.015], [-13.172, 2.203, -17.111], [-6.713, 2.272, -16.809], [-2.938, 2.2, -16.809], [-2.351, 2.974, -14.248], [0.008, 4.369, -14.124], [-4.338, 4.717, -14.132], [-8.774, 4.726, -14.023], [-6.552, 3.202, -14.276], [-10.76, 3.01, -14.145], [-2.167, 1.501, -12.031], [-6.548, 1.645, -12.053], [-0.008, 6.113, -12.046], [-4.396, 0.058, -11.978], [-8.708, 6.281, -11.898], [-10.952, 1.488, -11.986], [-6.543, 3.109, -9.827], [-2.183, 3.084, -9.859], [-4.365, 4.645, -9.83], [-0.007, 4.629, -9.828], [-8.735, 4.631, -9.805], [-10.937, 3.097, -9.835], [-6.55, 1.545, -7.652], [-2.186, 1.554, -7.657], [-0.004, 6.186, -7.646], [-4.363, 6.181, -7.642], [-8.739, 6.186, -7.634], [-10.925, 1.548, -7.65], [-10.925, 3.09, -5.463], [-6.555, 3.09, -5.463], [-2.185, 3.09, -5.463], [-13.11, 4.635, -5.463], [-8.74, 4.635, -5.463], [-4.37, 4.635, -5.463], [-8.74, 0.0, -3.278], [-4.37, 0.0, -3.278], [-13.11, 0.0, -3.278], [-10.925, 1.545, -3.278], [-6.555, 1.545, -3.278], [-2.185, 1.545, -3.278], [-6.555, 3.09, -1.092], [-2.185, 3.09, -1.092], [-10.925, 3.09, -1.092], [-8.74, 4.635, -1.092], [-4.37, 4.635, -1.092], [0.0, 4.635, -1.092], [-4.37, 0.0, 1.092], [-13.11, 0.0, 1.092], [-8.74, 0.0, 1.092], [-6.555, 1.545, 1.092], [-2.185, 1.545, 1.092], [-10.925, 1.545, 1.092], [-2.185, 3.09, 3.278], [-10.925, 3.09, 3.278], [-6.555, 3.09, 3.278], [-4.37, 4.635, 3.278], [0.0, 4.635, 3.278], [-8.74, 4.635, 3.278], [-13.11, 0.0, 5.463], [-8.74, 0.0, 5.463], [-4.37, 0.0, 5.463], [-2.185, 1.545, 5.463], [-10.925, 1.545, 5.463], [-6.555, 1.545, 5.463], [0.007, 4.63, 7.649], [-6.541, 3.084, 7.645], [-2.182, 3.089, 7.651], [-10.917, 3.088, 7.638], [-8.728, 4.626, 7.649], [-4.364, 4.636, 7.655], [0.001, 6.171, 9.838], [-10.907, 1.524, 9.805], [-2.179, 1.523, 9.83], [-6.538, 1.539, 9.828], [-8.715, 6.184, 9.826], [-4.356, 6.158, 9.86], [-13.117, 4.552, 11.984], [-10.874, 3.167, 11.901], [-6.561, 3.126, 11.978], [-2.174, 3.0, 12.052], [-8.713, 4.711, 12.048], [-4.333, 4.568, 12.029], [-12.921, -0.115, 14.148], [-2.15, 1.25, 14.129], [-8.709, 0.091, 14.266], [-4.51, -0.142, 14.246], [-6.495, 1.604, 14.133], [-10.937, 1.605, 14.028], [-8.874, 5.314, 16.786], [-5.087, 5.242, 16.806], [-11.813, 5.293, 16.745], [-1.822, 2.146, 16.837], [-8.511, 2.187, 17.173], [-11.976, 2.235, 16.752], [-5.599, 2.172, 17.021], [-2.213, 5.232, 17.133], [-5.536, 5.263, 20.501], [-2.316, 2.111, 20.262], [-12.129, 5.249, 19.896], [-8.82, 2.193, 20.064], [-11.758, 2.179, 20.037], [-8.477, 5.264, 20.362], [-5.245, 2.176, 20.301], [-1.956, 5.186, 20.013], [-8.824, 5.214, 23.242], [-5.535, 2.144, 23.567], [-2.267, 5.219, 23.458], [-12.092, 2.179, 23.088], [-1.931, 2.151, 23.144], [-11.761, 5.244, 23.207], [-8.484, 2.119, 23.513], [-5.205, 5.237, 23.489], [-12.083, 5.25, 26.194], [-8.853, 2.072, 26.395], [-5.552, 5.2, 26.776], [-2.247, 2.147, 26.587], [-5.185, 2.115, 26.624], [-1.909, 5.248, 26.342], [-11.784, 2.146, 26.356], [-8.488, 5.151, 26.66]]}}, {"contact_face": "(01-12)", "contact_strains_percent": [-5.1, -5.1], "area_angstrom2": 108.0, "formula": "Al55Sb116", "electron_barrier_eV": 1.01, "hole_barrier_eV": 0.56, "interface_energy_J_per_m2": 0.52, "rough_electron_barriers_at_the_semiconductors_upper_and_lower_faces_from_the_field_in_its_middle_eV": [1.09, 0.92], "k_mesh": [4, 2, 1], "largest_force_eV_per_angstrom": 0.044, "relaxation_settled": true, "thickest_mixed_layer_angstrom": 0.0, "contact_atoms": 60, "contact_atoms_over_3.6_angstrom_from_the_semiconductors": 42, "structure_from_the_learned_potential": {"lattice_angstrom": [[8.74, 0.0, 0.0], [0.0, 12.361, 0.0], [5.249, 4.786, 47.396]], "species": ["Sb", "Sb", "Sb", "Sb", "Sb", "Sb", "Sb", "Sb", "Sb", "Sb", "Sb", "Sb", "Sb", "Sb", "Al", "Al", "Al", "Al", "Sb", "Sb", "Sb", "Sb", "Al", "Al", "Sb", "Sb", "Al", "Al", "Al", "Al", "Sb", "Sb", "Sb", "Sb", "Al", "Al", "Sb", "Sb", "Al", "Sb", "Al", "Sb", "Al", "Al", "Al", "Al", "Al", "Al", "Sb", "Sb", "Sb", "Sb", "Al", "Al", "Al", "Al", "Sb", "Sb", "Sb", "Sb", "Al", "Al", "Al", "Al", "Sb", "Sb", "Sb", "Sb", "Al", "Al", "Al", "Al", "Sb", "Sb", "Sb", "Sb", "Al", "Al", "Al", "Al", "Sb", "Sb", "Sb", "Sb", "Al", "Al", "Al", "Al", "Sb", "Sb", "Sb", "Sb", "Sb", "Sb", "Al", "Al", "Sb", "Al", "Al", "Sb", "Al", "Al", "Sb", "Sb", "Al", "Sb", "Sb", "Al", "Sb", "Sb", "Al", "Al", "Al", "Al", "Sb", "Sb", "Al", "Sb", "Sb", "Al", "Al", "Sb", "Sb", "Sb", "Sb", "Sb", "Sb", "Sb", "Sb", "Sb", "Sb", "Sb", "Sb", "Sb", "Sb", "Sb", "Sb", "Sb", "Sb", "Sb", "Sb", "Sb", "Sb", "Sb", "Sb", "Sb", "Sb", "Sb", "Sb", "Sb", "Sb", "Sb", "Sb", "Sb", "Sb", "Sb", "Sb", "Sb", "Sb", "Sb", "Sb", "Sb", "Sb", "Sb", "Sb", "Sb", "Sb", "Sb", "Sb", "Sb", "Sb"], "cartesian_positions_angstrom": [[8.379, 7.542, -17.508], [4.004, 7.502, -17.513], [8.355, 3.365, -17.568], [3.991, 3.407, -17.566], [1.992, 5.444, -17.198], [6.404, 5.455, -17.117], [2.063, 9.483, -16.929], [6.429, 9.5, -16.918], [8.376, 11.746, -16.64], [4.009, 11.723, -16.802], [6.434, 1.514, -16.469], [2.072, 1.519, -16.535], [0.098, 4.582, -14.341], [4.463, 4.589, -14.331], [2.166, 9.422, -14.189], [6.466, 9.405, -14.174], [2.274, 3.02, -14.193], [6.634, 3.037, -14.156], [4.323, 10.944, -13.952], [8.68, 10.869, -13.926], [2.186, 7.664, -12.151], [6.551, 7.649, -12.142], [4.37, 6.097, -12.138], [8.75, 6.1, -12.15], [6.56, 1.607, -11.911], [2.201, 1.61, -11.928], [8.745, 0.13, -11.842], [4.374, 0.109, -11.822], [2.2, 9.205, -9.915], [6.57, 9.203, -9.914], [8.739, 4.704, -9.843], [4.365, 4.697, -9.836], [4.388, 10.756, -9.796], [0.017, 10.759, -9.822], [6.554, 3.17, -9.77], [2.178, 3.166, -9.778], [2.188, 7.739, -7.663], [6.56, 7.738, -7.662], [8.743, 12.343, -7.651], [6.562, 1.541, -7.645], [4.372, 12.351, -7.641], [2.186, 1.541, -7.648], [4.37, 6.203, -7.638], [8.742, 6.202, -7.639], [2.185, 3.09, -5.463], [2.185, 9.27, -5.463], [6.555, 3.09, -5.463], [6.555, 9.27, -5.463], [0.0, 10.816, -5.463], [0.0, 4.635, -5.463], [4.37, 10.816, -5.463], [4.37, 4.635, -5.463], [4.37, 6.18, -3.278], [4.37, 0.0, -3.278], [0.0, 6.18, -3.278], [0.0, 0.0, -3.278], [2.185, 1.545, -3.278], [2.185, 7.725, -3.278], [6.555, 1.545, -3.278], [6.555, 7.725, -3.278], [6.555, 9.27, -1.092], [6.555, 3.09, -1.092], [2.185, 9.27, -1.092], [2.185, 3.09, -1.092], [4.37, 4.635, -1.092], [4.37, 10.816, -1.092], [0.0, 4.635, -1.092], [0.0, 10.816, -1.092], [0.0, 0.0, 1.092], [0.0, 6.18, 1.092], [4.37, 0.0, 1.092], [4.37, 6.18, 1.092], [6.555, 7.725, 1.092], [6.555, 1.545, 1.092], [2.185, 7.725, 1.092], [2.185, 1.545, 1.092], [2.185, 3.09, 3.278], [2.185, 9.27, 3.278], [6.555, 3.09, 3.278], [6.555, 9.27, 3.278], [0.0, 10.816, 3.278], [0.0, 4.635, 3.278], [4.37, 10.816, 3.278], [4.37, 4.635, 3.278], [4.37, 6.18, 5.463], [4.37, 0.0, 5.463], [0.0, 6.18, 5.463], [0.0, 0.0, 5.463], [2.185, 1.545, 5.463], [2.185, 7.725, 5.463], [6.555, 1.545, 5.463], [6.555, 7.725, 5.463], [4.37, 4.608, 7.633], [4.369, 10.815, 7.636], [6.567, 9.286, 7.633], [2.165, 9.287, 7.632], [8.737, 4.628, 7.651], [6.565, 3.072, 7.659], [2.168, 3.076, 7.655], [8.737, 10.85, 7.683], [4.365, 6.247, 9.737], [4.364, 0.034, 9.79], [6.587, 7.72, 9.8], [2.142, 7.713, 9.795], [8.731, 6.122, 9.868], [6.568, 1.556, 9.874], [2.165, 1.554, 9.861], [8.736, 12.336, 9.929], [4.355, 4.644, 11.869], [4.364, 10.768, 11.888], [6.548, 9.245, 11.986], [2.182, 9.244, 11.973], [6.544, 3.114, 12.065], [2.174, 3.09, 12.062], [8.737, 4.653, 12.129], [8.738, 10.792, 12.155], [4.32, 12.276, 14.063], [2.242, 1.573, 14.253], [6.466, 1.51, 14.208], [8.744, 0.126, 14.284], [8.739, 6.302, 14.273], [4.376, 6.071, 14.341], [6.576, 7.922, 14.29], [2.17, 7.913, 14.269], [4.323, 10.341, 16.103], [0.008, 5.031, 16.711], [2.135, 2.072, 17.334], [8.718, 12.098, 17.021], [6.635, 2.065, 17.186], [4.373, 4.311, 17.47], [4.391, 0.35, 17.72], [6.923, 9.707, 17.452], [6.472, 6.555, 17.625], [2.305, 6.515, 17.67], [1.737, 9.653, 17.391], [0.172, 8.221, 20.777], [4.542, 8.185, 20.718], [0.179, -0.071, 20.598], [4.553, -0.035, 20.721], [0.17, 4.049, 20.758], [4.555, 4.041, 20.385], [2.132, 6.145, 20.506], [6.567, 6.142, 20.459], [2.173, 10.238, 20.236], [6.532, 10.244, 20.327], [2.149, 2.012, 20.409], [6.572, 2.015, 20.402], [2.55, 10.26, 24.017], [6.9, 10.263, 23.934], [2.521, 2.002, 23.891], [6.905, 1.982, 23.7], [2.531, 6.108, 23.896], [6.912, 6.137, 23.853], [4.506, 8.206, 23.603], [8.884, 8.223, 23.651], [4.506, -0.066, 23.73], [8.895, -0.097, 23.511], [4.532, 4.048, 23.972], [8.89, 4.059, 23.64], [4.892, 0.012, 27.003], [9.246, -0.056, 27.027], [4.892, 4.037, 26.924], [9.224, 4.066, 27.404], [4.865, 8.107, 26.967], [9.243, 8.174, 26.977], [6.818, 10.239, 26.993], [2.522, 10.248, 27.039], [6.922, 2.044, 26.66], [2.422, 2.039, 26.814], [6.894, 6.086, 26.737], [2.422, 6.089, 26.78]]}, "structure_relaxed_in_r2scan": {"lattice_angstrom": [[8.74, 0.0, 0.0], [0.0, 12.361, 0.0], [5.411, 4.758, 47.481]], "species": ["Sb", "Sb", "Sb", "Sb", "Sb", "Sb", "Sb", "Sb", "Sb", "Sb", "Sb", "Sb", "Sb", "Sb", "Al", "Al", "Al", "Al", "Sb", "Sb", "Sb", "Sb", "Al", "Al", "Sb", "Sb", "Al", "Al", "Al", "Al", "Sb", "Sb", "Sb", "Sb", "Al", "Al", "Sb", "Sb", "Al", "Sb", "Al", "Sb", "Al", "Al", "Al", "Al", "Al", "Al", "Sb", "Sb", "Sb", "Sb", "Al", "Al", "Al", "Al", "Sb", "Sb", "Sb", "Sb", "Al", "Al", "Al", "Al", "Sb", "Sb", "Sb", "Sb", "Al", "Al", "Al", "Al", "Sb", "Sb", "Sb", "Sb", "Al", "Al", "Al", "Al", "Sb", "Sb", "Sb", "Sb", "Al", "Al", "Al", "Al", "Sb", "Sb", "Sb", "Sb", "Sb", "Sb", "Al", "Al", "Sb", "Al", "Al", "Sb", "Al", "Al", "Sb", "Sb", "Al", "Sb", "Sb", "Al", "Sb", "Sb", "Al", "Al", "Al", "Al", "Sb", "Sb", "Al", "Sb", "Sb", "Al", "Al", "Sb", "Sb", "Sb", "Sb", "Sb", "Sb", "Sb", "Sb", "Sb", "Sb", "Sb", "Sb", "Sb", "Sb", "Sb", "Sb", "Sb", "Sb", "Sb", "Sb", "Sb", "Sb", "Sb", "Sb", "Sb", "Sb", "Sb", "Sb", "Sb", "Sb", "Sb", "Sb", "Sb", "Sb", "Sb", "Sb", "Sb", "Sb", "Sb", "Sb", "Sb", "Sb", "Sb", "Sb", "Sb", "Sb", "Sb", "Sb", "Sb", "Sb"], "cartesian_positions_angstrom": [[8.653, 7.525, -17.554], [4.282, 7.496, -17.513], [8.574, 3.444, -17.62], [4.202, 3.476, -17.631], [2.521, 5.504, -16.501], [6.907, 5.518, -16.524], [2.286, 9.496, -16.982], [6.652, 9.521, -16.99], [8.548, 11.74, -16.628], [4.183, 11.726, -16.837], [6.6, 1.532, -16.659], [2.239, 1.542, -16.709], [-0.179, 4.485, -14.202], [4.179, 4.491, -14.19], [2.227, 9.418, -14.243], [6.512, 9.41, -14.244], [2.056, 2.87, -14.27], [6.416, 2.896, -14.256], [4.365, 10.939, -13.977], [8.728, 10.837, -13.926], [2.098, 7.694, -12.164], [6.458, 7.685, -12.164], [4.267, 6.146, -12.076], [8.643, 6.151, -12.091], [6.455, 1.582, -11.935], [2.096, 1.575, -11.937], [8.656, 0.092, -11.851], [4.29, 0.071, -11.837], [2.125, 9.217, -9.911], [6.493, 9.213, -9.912], [8.702, 4.692, -9.837], [4.328, 4.682, -9.83], [4.309, 10.76, -9.785], [-0.063, 10.762, -9.804], [6.519, 3.158, -9.802], [2.141, 3.154, -9.804], [2.154, 7.737, -7.667], [6.526, 7.735, -7.667], [8.712, 12.351, -7.644], [6.529, 1.549, -7.657], [4.342, 12.355, -7.637], [2.156, 1.548, -7.657], [4.341, 6.202, -7.635], [8.712, 6.201, -7.635], [2.185, 3.09, -5.463], [2.185, 9.27, -5.463], [6.555, 3.09, -5.463], [6.555, 9.27, -5.463], [0.0, 10.816, -5.463], [0.0, 4.635, -5.463], [4.37, 10.816, -5.463], [4.37, 4.635, -5.463], [4.37, 6.18, -3.278], [4.37, 0.0, -3.278], [0.0, 6.18, -3.278], [0.0, 0.0, -3.278], [2.185, 1.545, -3.278], [2.185, 7.725, -3.278], [6.555, 1.545, -3.278], [6.555, 7.725, -3.278], [6.555, 9.27, -1.092], [6.555, 3.09, -1.092], [2.185, 9.27, -1.092], [2.185, 3.09, -1.092], [4.37, 4.635, -1.092], [4.37, 10.816, -1.092], [0.0, 4.635, -1.092], [0.0, 10.816, -1.092], [0.0, 0.0, 1.092], [0.0, 6.18, 1.092], [4.37, 0.0, 1.092], [4.37, 6.18, 1.092], [6.555, 7.725, 1.092], [6.555, 1.545, 1.092], [2.185, 7.725, 1.092], [2.185, 1.545, 1.092], [2.185, 3.09, 3.278], [2.185, 9.27, 3.278], [6.555, 3.09, 3.278], [6.555, 9.27, 3.278], [0.0, 10.816, 3.278], [0.0, 4.635, 3.278], [4.37, 10.816, 3.278], [4.37, 4.635, 3.278], [4.37, 6.18, 5.463], [4.37, 0.0, 5.463], [0.0, 6.18, 5.463], [0.0, 0.0, 5.463], [2.185, 1.545, 5.463], [2.185, 7.725, 5.463], [6.555, 1.545, 5.463], [6.555, 7.725, 5.463], [4.367, 4.623, 7.632], [4.367, 10.817, 7.637], [6.566, 9.284, 7.637], [2.166, 9.285, 7.637], [8.735, 4.633, 7.652], [6.559, 3.086, 7.653], [2.173, 3.09, 7.648], [8.736, 10.846, 7.673], [4.363, 6.24, 9.761], [4.363, 0.037, 9.796], [6.577, 7.721, 9.797], [2.145, 7.715, 9.793], [8.729, 6.135, 9.869], [6.557, 1.569, 9.859], [2.172, 1.57, 9.846], [8.736, 12.368, 9.898], [4.352, 4.662, 11.907], [4.356, 10.762, 11.888], [6.561, 9.26, 11.972], [2.163, 9.247, 11.97], [6.54, 3.125, 12.056], [2.174, 3.1, 12.053], [8.734, 4.66, 12.123], [8.737, 10.818, 12.097], [4.301, 12.307, 14.03], [2.216, 1.584, 14.246], [6.468, 1.5, 14.187], [8.745, 0.088, 14.258], [8.736, 6.322, 14.263], [4.365, 6.116, 14.371], [6.578, 7.947, 14.268], [2.153, 7.946, 14.277], [4.29, 10.436, 16.17], [0.006, 5.109, 16.737], [2.087, 2.028, 17.324], [8.697, 12.082, 16.994], [6.609, 2.045, 17.128], [4.361, 4.252, 17.443], [4.375, 0.402, 17.811], [6.877, 9.634, 17.386], [6.396, 6.535, 17.612], [2.33, 6.537, 17.673], [1.711, 9.619, 17.4], [0.138, 8.206, 20.804], [4.526, 8.176, 20.785], [0.155, -0.079, 20.74], [4.522, -0.041, 20.858], [0.155, 4.043, 20.823], [4.522, 4.024, 20.389], [2.122, 6.131, 20.519], [6.523, 6.115, 20.452], [2.133, 10.234, 20.274], [6.487, 10.234, 20.278], [2.123, 1.984, 20.465], [6.542, 1.993, 20.408], [2.519, 10.24, 23.917], [6.87, 10.236, 23.892], [2.509, 1.995, 23.936], [6.872, 1.982, 23.662], [2.516, 6.088, 23.925], [6.902, 6.125, 23.852], [4.532, 8.168, 23.652], [8.915, 8.205, 23.675], [4.536, -0.039, 23.791], [8.902, -0.083, 23.63], [4.545, 4.039, 24.091], [8.906, 4.058, 23.68], [4.95, -0.033, 27.05], [9.278, -0.102, 27.114], [4.934, 3.989, 26.998], [9.273, 4.043, 27.436], [4.888, 8.106, 27.022], [9.244, 8.168, 27.017], [6.87, 10.218, 26.768], [2.548, 10.221, 26.78], [6.982, 2.021, 26.611], [2.461, 2.017, 26.839], [6.939, 6.077, 26.703], [2.453, 6.092, 26.784]]}}], "run_times": ["structure search with the learned potential PET-MAD, 2 runs (124 to 171 atoms): 594 to 763 s each on 16 vCPUs (AMD EPYC).", "r²SCAN relaxation in our DFT code (124 atoms): 298 s on 16 vCPUs (AMD EPYC).", "r²SCAN single point in our DFT code (124 atoms): 366 s on 16 vCPUs (AMD EPYC).", "r²SCAN relaxation in our DFT code (171 atoms): 200 s on 60 vCPUs (AMD EPYC).", "r²SCAN single point in our DFT code (171 atoms): 110 s on 60 vCPUs (AMD EPYC)."]}